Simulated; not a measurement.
{"material": "amorphous InGaZnO₄", "defect": "Li in place of Zn", "method": "These results are calculated by density functional theory, in the hybrid HSE06 unless a key names another functional. The film is modelled by 6 periodic cells, with no surface, which were chosen from 8 for a low energy and a wide gap. First the learned potential PET-MAD-S 1.6 quenched them from the melt at about 60 K/ps, with springs to keep hot anions from pairing. r²SCAN then aged each by keeping whichever of over 100 local disturbances lowered it, and r²SCAN+rVV10 relaxed it to zero stress. Plain r²SCAN then relaxed its atoms once more. Each site is a random Zn atom of a cell. The film only relaxes about the defect, and isn't melted or annealed with it, so an impurity that was there during growth may be bonded otherwise. Our plane-wave PAW DFT code relaxed each charge at fixed volume and spin, first in r²SCAN (500 eV) from distorted starts and from the neighbouring charges' structures, and then in HSE06 (450 eV) from the best of those, at the k-point (¼, ¼, ¼), with Γ too for the band edges. Spin–orbit coupling and zero-point motion are left out. Charged cells have Kumagai and Oba's correction, and vertical levels that of Gake et al., both in our own code, with the film's dielectric constants from perturbation theory in r²SCAN, at Γ in one to three of its cells.", "known_error": "In our tests, mostly on vacancies, H and main-group guests in oxides and nitrides, a site's thermodynamic level in HSE06 moved by 0.05 eV in VASP at the same structures (root mean square), by 0.2 in a cell four times as large, and by 0.2 with 60% more starts, which moved a mean of six sites by 0.1. Most hardly moved, and a few by 1 eV or more. Those starts moved HSE06's vertical levels by 0.4 eV, and formation energies in both HSE06 and r²SCAN by 0.2, apart from two sites in Si₃N₄. Where we compared them, HSE06's gaps of such cells lay from about 1.5 eV under measured ones (SiO₂ and AlN) to about 1 over (Nb₂O₅), so whether a level near an edge is in a real film's gap isn't settled.", "check_against_measurements": "In HSE06, eleven vertical levels in amorphous oxides were 0.9 eV from measured absorption, photoemission and detrapping energies (root mean square), which misses our bar of 0.6, though an absorption also has the attraction that these leave out. The error in a change was 1.2 eV, against 2.1 for predicting none. HSE06's thermodynamic levels in two silicate glasses failed against redox potentials in melts: under 80% of pairs were in order, and changes were worse than predicting none. A melt compensates each charge and these cells don't, and the errors follow the defect's charge, by about 1 eV for each unit.", "definitions": "A level is the Fermi level at which two relaxed charges are equal in energy, whatever barrier lies between them. A vertical level keeps the atoms of its first charge, and has no attraction between electron and hole. Each method's edges are its own highest filled and lowest empty levels of the same cell with nothing added. They can be tail states, and they and the film's own traps can lie on the miscoordinated atoms that a fast quench leaves. U is the level at which a charge gains an electron less that at which it loses one. It is given only at sites where every carrier is on or beside the defect, and the spin on the Li changes in both steps with no bond between anions made or broken, so its mean needn't be the difference of the mean levels. A carrier counts as spread if under about half of it lies in a sphere of 15 atoms' volume. So small a cell can't hold a shallow, hydrogen-like state. A state with no unpaired electron is spin-restricted. Each method has its own state of each charge, which is the lowest that it found, except that one with a spread carrier has to be 0.7 eV lower to count, and one with a carrier trapped elsewhere 0.5 eV. Charges that weren't tried can be lower, as the film itself can trap further carriers. A bond is any contact within 0.45 Å of the covalent radii's sum that no third atom bridges at over 80°. Formation energies have the Fermi level at the method's own valence edge, and exchange atoms with bcc Li and hcp Zn. They leave out what the glass itself gained, where undoing the defect shows a gain. If the Li held all the change, its formal valence would be the charge plus 2. An atom's spin or share is that in its Voronoi cell.", "charges_tried": ["0", "−1"], "site": "2 of 6", "place_angstrom": [3.49, 9.87, 9.66], "bonds_of_the_Zn_that_was_there_in_r2scan": "O at 1.98, O at 1.99, O at 2.04, O at 2.05, O at 2.26 Å", "the_host_cells_atoms_by_number_of_bonds_in_r2scan": {"Ga": {"4": 6, "5": 8, "6": 1}, "In": {"5": 10, "6": 5}, "O": {"3": 24, "4": 36}, "Zn": {"4": 9, "5": 6}}, "structure_before_relaxing_made_from_the_r2scan_host": {"lattice_angstrom": [[10.762, 0.066, 0.097], [0.063, 10.805, 0.177], [0.095, 0.18, 10.939]], "positions_angstrom": {"Ga1": [2.59, 1.94, 9.95], "Ga2": [9.46, 5.18, 1.3], "Ga3": [8.39, 5.13, 3.94], "Ga4": [1.26, 4.55, 8.1], "Ga5": [6.29, 9.72, 11.12], "Ga6": [4.01, 0.73, 1.12], "Ga7": [6.74, 2.55, 2.58], "Ga8": [10.68, 6.8, 5.81], "Ga9": [8.2, 8.57, 4.91], "Ga10": [0.87, 7.82, 10.65], "Ga11": [3.27, 10.95, 4.59], "Ga12": [10.82, 9.31, 8.26], "Ga13": [5.03, 8.96, 6.16], "Ga14": [10.84, 10.17, 5.41], "Ga15": [7.65, 3.0, 7.92], "In16": [9.28, 6.02, 9.02], "In17": [0.11, 2.49, 3.29], "In18": [4.53, 4.32, 8.61], "In19": [1.58, 4.73, 0.12], "In20": [3.79, 6.86, 1.08], "In21": [5.02, 1.25, 7.4], "In22": [2.47, 7.81, 7.76], "In23": [6.45, 4.66, 0.59], "In24": [7.12, 6.26, 6.6], "In25": [5.58, 7.35, 9.18], "In26": [9.94, 1.98, 0.24], "In27": [10.5, 1.49, 8.12], "In28": [7.66, 9.73, 8.04], "In29": [9.11, 10.71, 2.88], "In30": [1.54, -0.77, 1.87], "O31": [0.79, 1.58, 9.8], "O32": [6.65, 2.2, 6.33], "O33": [8.01, 4.81, 7.81], "O34": [10.56, 5.55, 7.14], "O35": [3.7, 5.92, 4.23], "O36": [1.93, 3.27, 3.97], "O37": [2.5, 5.78, 7.56], "O38": [8.74, 2.41, 9.47], "O39": [5.19, 3.3, 3.35], "O40": [0.21, 6.23, 1.0], "O41": [3.24, 0.99, 2.78], "O42": [0.17, 4.73, 9.59], "O43": [0.91, 6.65, 4.17], "O44": [9.47, 10.35, 9.03], "O45": [1.7, 10.01, 4.28], "O46": [2.45, 6.85, 10.43], "O47": [6.78, 5.02, 4.88], "O48": [5.78, 6.3, 1.88], "O49": [5.98, 2.78, 8.81], "O50": [10.55, 3.63, 1.44], "O51": [3.52, 1.16, 5.84], "O52": [9.92, 0.97, 4.46], "O53": [4.34, 8.73, 8.19], "O54": [4.11, 3.74, 6.53], "O55": [4.89, 8.53, 10.82], "O56": [5.25, 6.01, 7.52], "O57": [10.02, 9.07, 4.0], "O58": [6.51, 7.97, 5.59], "O59": [0.98, 3.03, 7.03], "O60": [4.65, 9.75, 4.46], "O61": [8.87, 6.41, 2.65], "O62": [7.66, 8.47, 0.38], "O63": [3.41, 2.37, 0.53], "O64": [7.3, 1.08, 3.52], "O65": [8.87, 6.82, 5.34], "O66": [8.54, 0.46, 0.73], "O67": [9.07, 2.29, 6.86], "O68": [7.85, 4.05, 2.41], "O69": [2.81, 10.54, 0.41], "O70": [7.53, 7.61, 8.38], "O71": [5.66, 10.69, 1.51], "O72": [9.84, 4.11, 4.41], "O73": [6.04, 10.35, 6.89], "O74": [6.3, 2.59, 0.79], "O75": [10.92, 0.94, 1.97], "O76": [0.5, 8.24, 6.59], "O77": [1.64, 9.1, 9.21], "O78": [10.29, 7.79, 9.43], "O79": [2.63, 3.78, 9.35], "O80": [3.59, 0.92, 8.82], "O81": [8.37, 5.52, 10.86], "O82": [0.57, 10.71, 7.01], "O83": [2.87, 4.91, 1.76], "O84": [3.44, 7.96, 5.93], "O85": [5.09, 5.59, 10.27], "O86": [6.61, 10.75, 9.64], "O87": [8.71, 9.92, 6.14], "O88": [10.83, 8.96, 1.07], "O89": [7.55, 9.1, 3.23], "O90": [2.63, 8.15, 2.28], "Zn91": [9.31, 9.74, 10.92], "Zn92": [3.38, 3.04, 2.48], "Zn93": [2.5, 2.79, 5.85], "Zn94": [7.36, 7.53, 2.01], "Zn95": [2.01, 5.19, 3.55], "Zn96": [7.1, 1.61, 10.35], "Zn97": [2.75, 7.88, 4.16], "Zn98": [6.07, 10.35, 3.41], "Zn99": [5.56, 3.35, 5.28], "Zn100": [5.35, 5.39, 3.52], "Zn101": [10.04, 3.86, 6.28], "Zn102": [10.63, 7.55, 2.73], "Zn103": [8.13, 1.13, 5.47], "Zn104": [3.84, 5.79, 6.11], "Li105": [3.49, 9.87, 9.66]}}, "gap_in_hse06_ev": 2.61, "gap_in_r2scan_ev": 1.39, "levels": [{"charges": "0/−1", "above_valence_edge_in_hse06_ev": 0.65, "below_conduction_edge_in_hse06_ev": 1.96, "above_valence_edge_in_r2scan_ev": 0.21, "notes_on_hse06": ["Here the spin changes on the atoms beside the Li, and hardly on the Li itself."]}], "vertical_levels": [{"from_charge": "0", "to_charge": "−1", "above_valence_edge_in_hse06_ev": 1.98, "below_conduction_edge_in_hse06_ev": 0.64}], "states_in_hse06": [{"charge": "0", "unpaired_electrons": 1, "carriers": "on or beside the defect", "lowest_of_the_charges_tried_at_fermi_levels": "below 0.65 eV", "formation_energy_in_r2scan_ev": 0.71, "bonds_of_the_added_Li": "O at 1.99, O at 1.99, O at 2.14, O at 2.16, O at 2.24 Å", "atoms_with_most_spin": [{"atom": "O80", "spin": 0.92, "from_the_added_atom_angstrom": 2.1, "bonds": "Ga at 1.93, Li at 2.14, In at 2.16 Å"}], "other_minima": [{"uncorrected_energy_over_this_in_hse06_ev": -0.26, "unpaired_electrons": 1, "carriers": "some trapped elsewhere in the film"}, {"uncorrected_energy_over_this_in_hse06_ev": -0.2, "unpaired_electrons": 1, "carriers": "some trapped elsewhere in the film"}], "unpaired_electrons_tried_in_either_method": [1], "starts": {"HSE06": 4, "r²SCAN": 10}, "largest_force_ev_per_angstrom": 0.045, "relaxed_positions_of_atoms_that_moved_over_0.15_angstrom": {"Ga1": [2.52, 1.87, 10.11], "In21": [5.06, 1.32, 7.26], "O51": [3.4, 1.1, 5.94]}}, {"charge": "−1", "unpaired_electrons": 0, "lowest_of_the_charges_tried_at_fermi_levels": "above 0.65 eV", "formation_energy_in_r2scan_ev": 0.92, "correction_included_in_hse06_ev": 0.24, "bonds_of_the_added_Li": "O at 1.88, O at 1.91, O at 1.98, O at 2.35 Å", "unpaired_electrons_tried_in_either_method": [0], "starts": {"HSE06": 2, "r²SCAN": 7}, "largest_force_ev_per_angstrom": 0.017, "relaxed_positions_of_atoms_that_moved_over_0.15_angstrom": {"In22": [2.71, 7.79, 8.04], "O53": [4.57, 8.69, 8.2], "O55": [5.0, 8.41, 10.87], "O76": [0.3, 8.36, 6.45], "Li105": [3.34, 10.05, 9.66]}}]}